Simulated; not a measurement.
{"formula": "Nb2CoB2", "space_group": "Cmmm", "property": "orbital make-up of the electronic states", "method": {"name": "r²SCAN, with Löwdin's projections of the states", "program": "our DFT code", "known_error": "In our tests on 61 crystals, our DFT code and VASP agreed within 0.05 eV on a centre and 1 point on a share nine times in ten, but another choice of orbitals often changes a share by 10 to 60% of itself, and typically moves a centre by 0.1 eV, or by 0.3 for an early metal's d and 0.7 for a metal's p."}, "notes": ["Our DFT code projects the states on free atoms' orbitals, made orthogonal by Löwdin's method, and our own script averages over energy, so counts and shares are approximate.", "A shell's centre is the mean energy of the middle 80% of its filled states, over all its element's atoms, and its marks are the means around their 10% and 90% points. Its count includes its share of the bonds, so a formally empty shell has one too.", "Energies are from the Fermi level, and states are counted down to −12 eV, or −17 for Nb 4d and B 2p. A shell may have gaps between its marks, so its centre is a mean and needn't be a level. Weight in a distant band can pull a mark far out, and the centre too.", "Densities of states are of both spins, and are converged to about 5%, except beside narrow peaks and in dips. Those at the Fermi level are averaged over about 0.1 eV, so beside a steep edge they take in its tail.", "The rest of the states lies in shells that aren't named, such as most elements' outer s, or in no orbital, as between the atoms. Most metals' empty p shells aren't projected on, so their neighbours' counts and shares take in part of that weight.", "The remaining notes are on the crystal's structure and ground state.", "r²SCAN puts the magnetic metals Cr, Fe and Co too low in energy beside many of their compounds, so one that has been made can seem unstable, most of all where that element is among its competing phases.", "r²SCAN can give a metal moments that are too large, or that the real one lacks, and can choose the wrong order."], "caution": "The crystal's structure or ground state is in some doubt; see the notes after the results.", "structure": {"cell": {"a": 3.066, "b": 11.369, "c": 3.273}, "sites": [["Nb", "4i", 0, 0.1356, 0], ["Co", "2c", 0.5, 0, 0.5], ["B", "4j", 0, 0.2912, 0.5]], "relaxed_in": "r²SCAN", "starting_structure": "a calculated one from the Open Quantum Materials Database"}, "values": {"filled_shells": {"Nb 4d": {"electrons_per_atom": 4.2, "centre_eV": -3.33, "lower_mark_eV": -7.1, "upper_mark_eV": -1.0}, "Co 3d": {"electrons_per_atom": 7.6, "centre_eV": -3.01, "lower_mark_eV": -4.7, "upper_mark_eV": -1.5}, "B 2p": {"electrons_per_atom": 2.5, "centre_eV": -4.77, "lower_mark_eV": -8.8, "upper_mark_eV": -2.0}}, "states_at_the_fermi_level_per_eV_per_atom": 0.31, "mean_states_per_eV_per_atom_in_ranges_from_the_fermi_level": {"−1.5 to 0 eV": 0.36, "−0.3 to 0 eV": 0.26, "0 to 0.3 eV": 0.39, "0 to 1.5 eV": 0.64}, "shares_at_the_fermi_level_percent": {"Nb 4d": 68, "Co 3d": 21, "B 2p": 7, "the rest": 4}, "states_at_the_fermi_level_per_eV_per_atom_of_its_element": {"Nb 4d": 0.52, "Co 3d": 0.32, "B 2p": 0.057}}, "ground_state": {"method": "r²SCAN", "program": "our DFT code", "energy_above_hull_meV_per_atom": 18, "magnetic_order": "antiferromagnetic", "kind_of_order_is_decided_in_this_method": false}, "notes_on_the_results": {"notes": ["Within 1.5 eV of the Fermi level the density of states, per eV and atom and averaged over about 0.1 eV, is highest (1.00) at +1.15 eV. Within 1.5 eV of the Fermi level it is lowest (0.19) at −0.60 eV.", "The remaining notes are on the crystal's structure and ground state.", "The magnetic order is undecided, since the lowest states are too close to rank with confidence.", "A non-collinear magnetic order, of which none was calculated, is likely to be lower."]}, "run_times": {"this_property": ["Our DFT code, r²SCAN single point with density of states (20 atoms, 198 k-points, 1,440-point k-mesh for the density of states, spin-polarised): 5.0 min on 16 vCPUs (Intel Xeon)."]}}